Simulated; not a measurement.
{"formula": "YScUO6", "space_group": "P-31c", "property": "refractive index and optical absorption", "method": {"name": "r²SCAN by independent particles, moved to HSE06's gap, without excitons, local fields, phonons or spin–orbit coupling", "program": "dft", "known_error": "In our tests on 54 crystals with direct gaps over 1.2 eV, it missed the refractive index measured below the gap by 3% on average, while Abbe numbers were about a quarter too high, and absorption near the edge was often only half the measured."}, "notes": ["With an empty 5f shell, the real absorption can begin far under HSE06's gap. UO₃'s begins about 1 eV under it (Wei et al., Chem. Sci. 16, 6744, 2025), and uranyl salts absorb from 2.5 eV (Skrodzki et al., Sci. Rep. 8, 11629, 2018), though our HSE06 gives UO₂F₂ a gap of 5.0 eV. If p, d or f levels of uranium form a band edge, spin–orbit coupling mixes them, which can brighten a weak or forbidden transition, though not one that parity forbids. r²SCAN misplaces the f levels of uranium, so the transitions from or to them are unreliable.", "The onsets share the error of HSE06's gap. In our three tests on gaps that end in an empty f level, HSE06 without spin–orbit coupling lay 0 to 1.1 eV above the measured optical gap.", "The remaining notes are on the crystal's structure and ground state.", "Where empty 5f levels set the gap, that in r²SCAN can be far narrower than a hybrid functional's, and we haven't tested it against measurement.", "With spin–orbit coupling a gap in r²SCAN is usually too narrow, so it needn't be nearer the real one than the gap without."], "caution": "Some of these results are doubtful; see the notes after them.", "structure": {"cell": {"a": 5.529, "c": 9.424}, "sites": [["Y", "2b", 0, 0, 0], ["Sc", "2c", "1/3", "2/3", 0.25], ["U", "2d", "2/3", "1/3", 0.25], ["O", "12i", 0.0038, 0.3506, 0.6363]], "relaxed_in": "r²SCAN", "starting_structure": "a calculated one from the Alexandria database"}, "values": {"refractive_index_at_long_wavelengths": 2.03, "electronic_permittivity": 4.13, "refractive_index_at_589_nm": 2.08, "refractive_index_at_589_nm_by_polarisation": {"across c": 2.13, "along c": 1.97}, "birefringence_at_long_wavelengths": 0.151, "birefringence_at_589_nm": 0.163, "abbe_number": 30, "onset_of_direct_absorption_at_1_per_μm_eV": 4.2, "onset_above_band_gap_eV": 0.29, "onset_of_direct_absorption_at_10_per_μm_eV": 4.88, "direct_absorption_at_589_nm_per_μm": 0, "efficiency_of_an_ideal_solar_cell_0.5_μm_thick_by_direct_absorption_percent": 0.0}, "ground_state": {"method": "r²SCAN", "program": "dft", "energy_above_hull_meV_per_atom": 78, "magnetic_order": "none"}, "notes_on_the_results": {"notes": ["Every transition is moved up by 1.62 eV, which makes the least direct gap 3.92 eV, as in HSE06. That is also its band gap, to within 0.02 eV.", "The transition across r²SCAN's least direct gap, at Γ, is forbidden or nearly so: its Kane energy 2|p|²/m is under 0.01 eV. No transition at that point up to 3.0 eV higher has a mean Kane energy of 1 eV.", "The polarisations' onsets lie close together: their spread, from where one reaches 1 per μm to where all do, is 0.05 eV.", "Up to 11 eV, the mean ε₂, smoothed by 0.1 eV, has peaks of 3.0 at 5.9 eV, 3.8 at 6.8 eV, 4.9 at 7.8 eV and 5.0 at 9.1 eV.", "Spin–orbit coupling, which is left out, narrows the least direct gap by 0.21 eV, and may move the onsets by as much."]}, "run_times": {"this_property": ["HSE06 single point with band energies (18 atoms, 48 k-points, bands at 3 k-points): 78 s on 16 vCPUs (Intel Xeon).", "r²SCAN single point with independent-particle optics (18 atoms, 75 k-points, 170 bands, k·p interpolation between the k-points): 2.0 min on 4 vCPUs (Intel Xeon).", "r²SCAN single point with independent-particle optics (18 atoms, 75 k-points, 1 k-point for the optics, 70 empty bands): 24 s on 4 vCPUs (Intel Xeon).", "Together these used 30 vCPU-minutes."]}}